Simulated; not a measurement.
{"formula": "CaMg3GeN4", "space_group": "Cm", "property": "point defect", "of": {"defect": "Al on Ge's site"}, "method": {"name": "HSE06 supercell at one k-point, with the atoms held where r²SCAN left them after a search in PBEsol, and corrected for its size", "program": "VASP 6.6.1, with our DFT code for the band gap and the permittivities, and pydefect 0.10.1 for the correction"}, "notes": ["Charges from +1 to −1 were calculated, in a supercell of 72 atoms whose images lie 10.6 Å apart. There, at one mean-value k-point, away from Γ, VASP relaxed eight defect structures with PBEsol, and then, with r²SCAN, the best at each charge that the defect held. A relaxation stops, often at its first step in the second functional, once it is predicted to gain under 4 meV more in the first or 8 meV in the second, and that gain is counted. One that runs out of steps may have up to 50 meV left. The size correction (after Kumagai and Oba) uses a static permittivity of 10.5 to 15.8 by axis.", "Only the nearest neighbours are listed, so longer bonds may be left out.", "The remaining notes are on the crystal's structure and ground state.", "The gap in r²SCAN is typically 20 to 30% too narrow, by our tests."], "caution": "Some of these results are doubtful; see the notes after them.", "values": {"host_band_gap_eV": 2.32, "stable_charges": [0, -1], "transition_levels": [{"charges": "0/-1", "above_valence_band_eV": 0.09, "below_conduction_band_eV": 2.24, "kind": "shallow acceptor"}]}, "structure": {"cell": {"a": 11.378, "b": 3.296, "c": 8.249, "beta": 131.99}, "sites": [["Ca", "2a", 0, 0, 0], ["Mg", "2a", 0.1413, 0, 0.7886], ["Mg", "2a", 0.3381, 0, 0.5367], ["Mg", "2a", 0.7895, 0, 0.152], ["Ge", "2a", 0.5856, 0, 0.3785], ["N", "2a", 0.1395, 0, 0.5378], ["N", "2a", 0.3815, 0, 0.1127], ["N", "2a", 0.5566, 0, 0.8377], ["N", "2a", 0.7257, 0, 0.333]], "relaxed_in": "r²SCAN", "starting_structure": "a calculated one, made by putting other elements into a structure from the Materials Project or the Crystallography Open Database and relaxing it with the learned potential PET-OMat"}, "ground_state": {"method": "r²SCAN", "program": "our DFT code", "energy_above_hull_meV_per_atom": 47, "magnetic_order": "none"}, "notes_on_the_results": {"notes": ["VASP then ran HSE06 on two of the defect's structures and on the perfect cell, with the atoms held. Those are the states that were stable in r²SCAN or might become so, and the hybrid hasn't tested any other charge. The valence-band top is the perfect cell's highest level, moved by r²SCAN's step from its k-point to the true top, and the gap of 2.3 eV is HSE06's by our DFT code.", "As the Fermi level rises through the gap, the defect's charge goes from 0 to −1. (0/−1) is shallow: no deeper state of its hole was found, and a hydrogen-like model with a calculated band mass of 1.1 free-electron masses binds it by roughly 0.085 eV. No positive state was found to be stable in the gap.", "Counting from the valence-band top, the study from r²SCAN's energies, in the same gap, has (0/−1) shallow, about 0.085 eV from the valence-band top by a hydrogen-like model.", "At a charge of −1, it has 4 N at 1.86 to 1.93 Å, where Ge had 4 N at 1.84 to 1.93 Å.", "In HSE06 some of the charge is in a band at a charge of 0, so that state is left out.", "These further numbers aren't settled. A state at a charge of 0 isn't counted, since some of the charge is in a band. If it is counted, then by HSE06's own states, at 0 and −1, (0/−1) lies 0.33 eV above the valence-band top. The energy of so spread a hole depends on the cell. At its one k-point, the perfect crystal's highest filled level lies 0.09 eV below the valence-band top, and the hole gains up to 0.14 eV by exchange with itself.", "A shallow level's depth isn't the hybrid's own, since the model takes its mass and permittivity from the study in r²SCAN. In the study in r²SCAN, one hole traps itself in the perfect crystal by perhaps 0.24 eV, which is more than a shallow level here binds it. So it may trap itself beside the defect too, and that level be deeper.", "The remaining notes are on the crystal's structure and ground state.", "The crystal lies 47 meV per atom above another structure of this formula, one built by analogy with a form of CaMg₃SiN₄, in space group I4_1/a."], "on_the_method": {"known_error": "Only two deep acceptors' levels were checked, which were 0.06 and 0.13 eV deeper than measured."}}, "run_times": {"this_property": ["Our DFT code, r²SCAN single point (9 atoms, 81 k-points): 13 s on 4 vCPUs (Intel Xeon).", "Our DFT code, HSE06 single point with band energies (9 atoms, 81 k-points, bands at 2 k-points): 62 s on 16 vCPUs (Intel Xeon).", "Our DFT code, r²SCAN single point with band energies (9 atoms, 192 k-points, bands at 4 k-points): 18 s on 4 vCPUs (Intel Xeon).", "Our DFT code, r²SCAN DFPT Γ-point phonons, permittivity and Born charges with their ground state (9 atoms, 144 k-points, further k-points of its own for the field's response): 4.3 min on 4 vCPUs (Intel Xeon Platinum 8259CL).", "pydefect, finite-size charge corrections, 10 runs: 2 to 3 s each on 4 vCPUs, summing to 21 s.", "Its runs, timed or not, include those on the perfect crystal, and the semilocal search for the defect's structures."]}}